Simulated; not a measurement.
{"material": "amorphous Ta₅₈Y₃₄Zr₈ oxide", "nominal_atomic_percent": {"O": 67.95, "Ta": 18.59, "Y": 10.9, "Zr": 2.56}, "how_its_cells_were_made": "The learned potential PET-MAD-S 1.6 cooled 6 melts of about 102 atoms (starting temperature 4300 to 4500 K) at 94 to 99 K/ps, with its pressure corrected to DFT's, to 45% of their starting temperature, and then to 300 K in a few ps. VASP, in r²SCAN+rVV10 without spin, then relaxed each glass's atoms and volume at 0 K. Springs kept the hot anions from pairing. So fast a quench leaves more disorder than a real glass has, and the composition may really crystallise or unmix.", "cells": 6, "density": {"method": "The volume that VASP's r²SCAN+rVV10 gave after the learned potential's quench.", "known_error": "It was 4% from the measured density (root mean square) in 45 oxide glasses and dense films.", "g_per_cm3": 7.09}, "thermal_conductivity": {"method": "Calculated by the harmonic theory of Allen and Feldman, in r²SCAN+rVV10 without spin, by our plane-wave PAW DFT code. That relaxed each cell's atoms again at its volume, to 0.003 eV/Å, and found its force constants by perturbation theory, at 500 eV and Γ. They were interpolated to 4×4×4 wavevectors, with the long-ranged forces of the Born charges. A mode's diffusivity sums its couplings to the others by the heat flux, and we gave that sum's delta function a Gaussian's standard deviation of 1 to 1.1 meV, which is four spacings of the lower half of the modes. The modes have Bose–Einstein statistics, and the structure is frozen at every temperature. Anharmonicity, the long free paths of sound waves, any electrons' heat and a film's interfaces are left out.", "known_error": "It usually reads low, and it failed its check on films. For about 55 bulk oxide glasses at room temperature, it gave a median 0.8 of the measured value, and 0.65 to 1.1 for eight in ten. About a quarter of those were measured as diffusivities, which we multiplied by our own heat capacities. For 19 oxide and nitride films the median was 0.8 too, but that range was 0.5 to 1.6, and it predicted the changes between one laboratory's films no better than assuming none. In–Zn and In–Ga–Zn oxides read 0.45 to 0.75, and no oxide of Hf or Zr could be checked. Other temperatures are nearly unchecked, and the cold values can be much lower still, as Si₃N₄'s was at 100 K.", "numerical_tests": "In tests on three to fourteen oxide cells each, other k-points, a higher cutoff or HSE06 moved the value at 300 K by under 2%. Twice the atoms moved Al₂O₃'s by 2%, and SiO₂'s by −1 ± 8%. VASP's force constants, with our own sum, agreed within 3% in two cells.", "cautions": ["Some of these results are doubtful; see the notes after them."], "at_300_k_w_per_m_k": 0.769, "its_standard_error_over_the_cells": 0.01, "by_cell_at_300_k_w_per_m_k": {"1": 0.765, "2": 0.803, "3": 0.718, "4": 0.737, "5": 0.796, "6": 0.793}, "thermal_diffusivity_at_300_k_mm2_per_s": 0.327, "by_temperature_w_per_m_k": {"100 K": 0.391, "150 K": 0.534, "200 K": 0.638, "250 K": 0.714, "300 K": 0.769, "400 K": 0.838, "500 K": 0.878, "600 K": 0.902}, "notes_on_the_results": {"cautions": ["In cell 4, some interpolated modes away from Γ are imaginary, and are left out."]}}, "minimum_thermal_conductivity": {"method": "Cahill and Pohl's formula, for comparison, with the speeds of sound from Voigt's averages of VASP's r²SCAN+rVV10 elastic constants. For those a learned potential proposed how the ions follow a strain.", "known_error": "For about 75 oxides and nitrides, the value at 300 K was a median 1.0 times the measured one, and 0.7 to 1.6 for eight in ten. Such cells' Young's moduli average about a fifth under the measured ones, so the speeds are probably a tenth low.", "longitudinal_and_transverse_speeds_km_per_s": [4.62, 2.44], "at_300_k_w_per_m_k": 0.86, "at_high_temperature_w_per_m_k": 0.95}, "thermodynamics": {"method": "Our harmonic sums over the same r²SCAN+rVV10 modes of our DFT code, at constant volume.", "known_error": "They weren't checked against measurements. They leave out anharmonicity, expansion, the glass transition and the configurational entropy.", "heat_capacity_j_per_g_k": {"100 K": 0.142, "150 K": 0.21, "200 K": 0.263, "250 K": 0.303, "300 K": 0.332, "400 K": 0.37, "500 K": 0.392, "600 K": 0.405}, "vibrational_entropy_at_300_k_j_per_k_and_mole_of_atoms": 20.3, "zero_point_energy_mev_per_atom": 68.8}, "vibrations": {"method": "Our sums over the same harmonic r²SCAN+rVV10 modes and Allen–Feldman diffusivities of our DFT code, with the cells pooled. A participation ratio is 1 where all atoms share a mode's energy equally.", "known_error": "They weren't checked against measurements. In four cells of various glasses, VASP's wavenumbers agreed within about 5 cm⁻¹ (root mean square). So small a cell describes the lowest band poorly, and overstates a localised mode's participation ratio.", "columns": ["per cent of the modes", "their mean diffusivity in mm²/s", "per cent of the conductivity at 300 K", "their mean participation ratio at Γ", "per cent of the infrared intensity at Γ, by the Born charges of every cell"], "by_wavenumber_per_cm": {"0 to 50": [2.1, 0.798, 6.7, 0.2, 0.2], "50 to 100": [7.8, 0.478, 15.0, 0.25, 0.9], "100 to 150": [9.5, 0.377, 14.1, 0.29, 1.8], "150 to 200": [9.3, 0.34, 12.2, 0.35, 3.8], "200 to 250": [9.0, 0.292, 9.7, 0.39, 5.9], "250 to 300": [8.3, 0.272, 8.0, 0.39, 9.2], "300 to 350": [6.9, 0.286, 6.5, 0.36, 12.0], "350 to 400": [7.0, 0.276, 6.0, 0.34, 9.4], "400 to 450": [6.5, 0.257, 4.9, 0.3, 9.0], "450 to 500": [5.6, 0.248, 3.8, 0.27, 8.4], "500 to 550": [4.8, 0.242, 2.9, 0.23, 7.9], "550 to 600": [4.6, 0.261, 2.7, 0.22, 7.9], "600 to 650": [4.3, 0.289, 2.5, 0.24, 6.6], "650 to 700": [3.8, 0.281, 1.9, 0.22, 6.6], "700 to 750": [2.6, 0.33, 1.4, 0.21, 3.6], "750 to 800": [2.4, 0.255, 0.9, 0.19, 2.5], "800 to 850": [2.5, 0.185, 0.6, 0.15, 2.1], "850 to 900": [1.7, 0.103, 0.2, 0.09, 1.3], "900 to 950": [1.0, 0.062, 0.1, 0.06, 0.6], "950 to 1000": [0.3, 0.045, 0.0, 0.04, 0.4]}}, "dielectric_response": {"method": "Perturbation theory in r²SCAN+rVV10 by our DFT code, on a shifted 2×2×2 mesh, with the ions' part from the harmonic modes at Γ. One soft mode can dominate that part in a cell, so these are medians over every cell.", "known_error": "These weren't themselves checked against measurements. In 356 oxide cells both constants were a median 2% above those of a method in VASP, whose static constant erred by about 25% against measured oxides. That one was 1.6 to 1.8 times too high for five of nine films with much La or Zr, and only 0.4 to 0.6 of the four highest measured constants, those of Nb₂O₅, SrTa₂O₆, LaLuO₃ and a bismuth borate.", "electronic_dielectric_constant": 4.3, "static_dielectric_constant": 19.9, "mean_born_charges_e": {"O": -2.41, "Ta": 5.69, "Y": 4.1, "Zr": 5.29}}, "run_times": ["r²SCAN+rVV10 relaxation, perturbation theory with a field and Allen–Feldman sums in our DFT code, 6 runs (100 to 103 atoms): 557 to 669 s each on 16 vCPUs (AMD EPYC)."]}